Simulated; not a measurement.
{"formula": "LaSi2", "space_group": "I4_1/amd", "property": "relaxed structure and ground state", "method": {"name": "PBE", "program": "VASP 6.6.1", "in_general": "The crystal is relaxed with density functional theory in VASP, a plane-wave PAW code, using PBE, a GGA functional, with spin. DFT starts from a learned potential's guess (PET-MAD or PET-OMat) where that lies near the starting structure, and from the starting structure too where the guess goes far. A few collinear magnetic orders are tried wherever a moment survives, and the relaxation keeps the starting symmetry unless such an order lowers it. All this is at 0 K, for perfectly ordered crystals, without zero-point energy, spin–orbit coupling, a Hubbard U or long-range dispersion forces. VASP gives the energies, forces and stresses, and our own optimiser moves the atoms and the cell, with the stress corrected for the finite cutoff."}, "values": {"volume_Å3_per_atom": 21.76, "density_g_per_cm3": 4.96, "formation_energy_eV_per_atom": -0.665, "band_gap_eV": 0.0, "magnetic_order": "none"}, "structure": {"origin_choice": 2, "cell": {"a": 4.337, "c": 13.88}, "sites": [["La", "4a", 0, 0.75, 0.125], ["Si", "8e", 0, 0.25, 0.2901]], "relaxed_in": "PBE", "starting_structure": "a calculated one from the Materials Project", "before_relaxation": {"space_group": "I4_1/amd", "origin_choice": 2, "cell": {"a": 4.388, "c": 13.61}, "sites": [["La", "4a", 0, 0.75, 0.125], ["Si", "8e", 0, 0.25, 0.2892]]}}, "notes_on_the_results": {"notes": ["Relaxed LaSi₂: space group I4_1/amd, 6 atoms in the primitive cell, 21.76 Å³ per atom, 4.96 g/cm³", "Neighbours: La has 12 Si (4 at 3.16 and 8 at 3.29 Å). Si has 3 Si (1 at 2.36 and 2 at 2.44 Å) and 6 La (2 at 3.16 and 4 at 3.29 Å).", "Formation energy: −0.665 eV per atom, from double hcp La (space group P6_3/mmc) and Si (space group Fd-3m).", "Magnetism: no moments. No lower state came from starting with parallel spins.", "Band gap (PBE): none, so it is a metal. The density of states at the Fermi level, averaged over about 0.1 eV, is 0.54 per eV per atom."]}, "run_times": {"this_calculation": ["VASP, PBE single point, 4 runs (6 atoms): from 8 s (200 k-points, light settings) to 26 s (200 k-points, spin-polarised, light settings) on 16 vCPUs, summing to 70 s.", "The learned potential PET-OMat, finite-difference Hessian to precondition DFT's relaxation, 2 runs (6 atoms): 7 to 9 s each on 4 vCPUs (AMD EPYC).", "VASP, PBE relaxation, 2 runs (6 atoms): 65 s (400 k-points, 4 steps) and 2.2 min (147 k-points, 8 steps) on 16 vCPUs (AMD EPYC).", "VASP, PBE single point with band energies (6 atoms, 400 k-points, bands at 87 k-points): 40 s on 16 vCPUs (AMD EPYC).", "Together these used 83 vCPU-minutes."]}}